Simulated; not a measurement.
{"formula": "ScB2", "space_group": "P6/mmm", "property": "relaxed structure and ground state", "method": {"name": "revPBE+D3", "program": "dft", "in_general": "The crystal is relaxed with density functional theory in a plane-wave PAW code, using revPBE+D3, with spin. That is revPBE, a GGA functional, with the D3(BJ) correction for dispersion forces. DFT starts from a learned potential's guess (PET-MAD or PET-OMat) where that lies near the starting structure, and from the starting structure too where the guess goes far. A few collinear magnetic orders are tried wherever a moment survives, and the relaxation keeps the starting symmetry unless such an order lowers it. All this is at 0 K, for perfectly ordered crystals, without zero-point energy, spin–orbit coupling or a Hubbard U."}, "structure": {"cell": {"a": 3.102, "c": 3.469}, "sites": [["Sc", "1a", 0, 0, 0], ["B", "2d", "1/3", "2/3", 0.5]], "relaxed_in": "revPBE+D3", "starting_structure": "a measured one from the Crystallography Open Database", "before_relaxation": {"space_group": "P6/mmm", "cell": {"a": 3.15, "c": 3.52}, "sites": [["Sc", "1a", 0, 0, 0], ["B", "2d", "1/3", "2/3", 0.5]]}}, "values": {"volume_Å3_per_atom": 9.63, "density_g_per_cm3": 3.83, "formation_energy_eV_per_atom": -0.967, "band_gap_eV": 0.0, "magnetic_order": "none"}, "measured": ["Measured at an unlisted temperature: a = 3.150 Å and c = 3.520 Å (Inorganic Materials (USSR) 3, 1304, 1967; COD 1510831). The relaxed volume is 4.4% smaller."], "notes_on_the_results": {"notes": ["Relaxed ScB₂: space group P6/mmm, 3 atoms in the primitive cell, 9.63 Å³ per atom, 3.83 g/cm³", "Neighbours: Sc has 12 B at 2.49 Å and 8 Sc (6 at 3.10 and 2 at 3.47 Å). B has 3 B at 1.79 Å and 6 Sc at 2.49 Å.", "Formation energy: −0.967 eV per atom, from hcp Sc (space group P6_3/mmc) and α-rhombohedral B (space group R-3m).", "Magnetism: no moments. No lower state came from starting with parallel spins.", "Band gap (revPBE+D3): none, so it is a metal. The density of states at the Fermi level, averaged over about 0.1 eV, is 0.31 per eV per atom."]}, "run_times": {"this_calculation": ["revPBE+D3 single point, 4 runs (3 atoms): from 1 s (1,210 k-points, light settings) to 2 s (1,210 k-points, spin-polarised, light settings) on 4 vCPUs, summing to 7 s.", "revPBE+D3 relaxation, 2 runs (3 atoms): 7 s (1,584 k-points, 6 steps) and 9 s (8,379 k-points, 5 steps) on 4 vCPUs.", "revPBE+D3 single point with band energies (3 atoms, 1,859 k-points, bands at 500 k-points): 5 s on 4 vCPUs (Intel Xeon).", "s-dftd3, D3 dispersion energies at several volumes (3 atoms): 1 s on 4 vCPUs (AMD EPYC).", "Together these used 1.9 vCPU-minutes."]}}